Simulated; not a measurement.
{"formula": "MgBeSn2P4", "space_group": "I-4", "property": "lattice thermal conductivity", "of": {"temperature_K": 600}, "method": {"name": "the phonons' Boltzmann equation with three-phonon, four-phonon and isotope scattering, and wave-like tunnelling between branches, on forces from r²SCAN", "program": "The DFT code, phono3py 4.13 and FourPhonon 1.3, with our own scripts for the force constants", "known_error": "In our test of r²SCAN near 300 K on 44 crystals that are bonded in three dimensions, it lay typically 13% above single crystals' measured values and 50% above polycrystals', and one in ten was off by a factor of 2."}, "notes": ["Mg and Be are ordered here on sites with like surroundings, over which a real sample may mix them at random. The conductivity is the ordered model's. Scattering by disorder is left out, so the disordered alloy's may be several times lower, above all where it mixes unlike masses.", "The conductivity is a mean over directions, for the perfect lattice as it is at 0 K, whether or not that survives to this temperature.", "The force constants were fitted to the forces in 178 randomly displaced supercells, with Born charges found by perturbation theory with r²SCAN.", "The strongest bonds set the cubic forces' share, which says little of a loosely held atom.", "The carriers' medians are weighted by the heat that each mode carries, and that of the free path needn't be the product of the other two. These medians follow whichever modes still carry the heat, so more scattering can raise them.", "Branches are counted from the lowest at each wavevector.", "The phonons' mesh has 1,210 wavevectors, and a listed mode's share of the heat is that of all its equivalent wavevectors together. The modes nearest Γ also stand for the longer waves that the mesh misses, so their shares, and those of the lowest frequencies, depend on the mesh.", "Tunnelling between branches is in the conductivity, and is left out of the shares of the heat and of the medians.", "The grains' walls are taken to scatter every phonon. The values by axis within one grain have the bulk crystal's tunnelling.", "An element's sites are numbered in the order in which the structure lists them.", "Wavevectors q are in the reciprocal axes of the conventional cell.", "The values leave out spin–orbit coupling.", "The remaining notes are on the crystal's structure and ground state.", "The gap in r²SCAN is typically 20 to 30% too narrow, by our tests."], "values": {"conductivity_W_per_m_K": 9.2, "conductivity_by_axis_W_per_m_K": {"a": 9.3, "b": 9.3, "c": 8.9}, "isotopically_pure_conductivity_W_per_m_K": 9.5, "conductivity_in_100_nm_grains_W_per_m_K": 4.5, "conductivity_by_axis_within_one_100_nm_grain_W_per_m_K": {"a": 4.6, "b": 4.6, "c": 4.3}, "frequency_below_which_heat_is_carried_in_100_nm_grains_cm-1": {"50%": 66, "90%": 152}, "percent_of_heat_by_the_lowest_three_branches_in_100_nm_grains": 71, "lattice_thermal_diffusivity_mm2_per_s": 5.1, "isochoric_heat_capacity_MJ_per_m3_K": 1.78, "heat_carriers": {"median_free_path_nm": 110, "median_speed_km_per_s": 2.7, "median_lifetime_ps": 36, "percent_of_heat_capacity_that_carries_half_the_heat": 0.83}, "frequency_below_which_heat_is_carried_cm-1": {"50%": 51, "90%": 107}, "percent_of_heat_by_frequency_cm-1": {"0 to 20": 7, "20 to 40": 25, "40 to 60": 31, "60 to 80": 20, "80 to 100": 6, "100 to 120": 5, "120 to 140": 1, "140 to 160": 2, "over 160": 4}, "percent_of_heat_by_branch": {"1": 34, "2": 24, "3": 26, "4": 4, "5": 3, "6": 3, "7 to 24": 6}, "modes_that_carry_the_most_heat": [{"branch": 3, "at": "q = (1/11, 0, 0)", "equivalent_wavevectors": 4, "frequency_cm-1": 28, "speed_km_per_s": 5.1, "lifetime_ps": 130, "percent_of_heat": 5.3}, {"branch": 3, "at": "q = (1/11, 0, 1/5)", "equivalent_wavevectors": 8, "frequency_cm-1": 46, "speed_km_per_s": 5.3, "lifetime_ps": 52, "percent_of_heat": 4.0}, {"branch": 1, "at": "q = (1/11, 0, 1/5)", "equivalent_wavevectors": 8, "frequency_cm-1": 21, "speed_km_per_s": 2.6, "lifetime_ps": 200, "percent_of_heat": 3.7}, {"branch": 1, "at": "q = (1/11, 0, 0)", "equivalent_wavevectors": 4, "frequency_cm-1": 19, "speed_km_per_s": 3.5, "lifetime_ps": 180, "percent_of_heat": 3.3}, {"branch": 3, "at": "q = (0, 0, 1/5)", "equivalent_wavevectors": 2, "frequency_cm-1": 32, "speed_km_per_s": 5.3, "lifetime_ps": 130, "percent_of_heat": 3.2}, {"branch": 3, "at": "q = (1/11, 1/11, 0)", "equivalent_wavevectors": 4, "frequency_cm-1": 44, "speed_km_per_s": 5.3, "lifetime_ps": 66, "percent_of_heat": 2.5}, {"branch": 3, "at": "q = (1/11, 1/11, 1/5)", "equivalent_wavevectors": 8, "frequency_cm-1": 57, "speed_km_per_s": 5.2, "lifetime_ps": 28, "percent_of_heat": 1.9}, {"branch": 1, "at": "q = (1/11, 1/11, 0)", "equivalent_wavevectors": 4, "frequency_cm-1": 19, "speed_km_per_s": 2.5, "lifetime_ps": 230, "percent_of_heat": 1.9}], "heat_capacity_weighted_anharmonic_linewidth_percent_of_frequency": 1.3, "cubic_forces_at_classical_thermal_displacements_percent_of_harmonic": 24, "four_phonon_percent_of_heat_carrying_phonons_scattering": 13, "tunnelling_percent_of_conductivity": 1}, "structure": {"cell": {"a": 5.613, "c": 11.34}, "sites": [["Mg", "2a", 0, 0, 0], ["Be", "2c", 0, 0.5, 0.25], ["Sn", "2b", 0, 0, 0.5], ["Sn", "2d", 0, 0.5, 0.75], ["P", "8g", 0.2251, 0.2739, 0.1346]], "relaxed_in": "r²SCAN", "starting_structure": "a calculated one from the Open Quantum Materials Database"}, "ground_state": {"method": "r²SCAN", "program": "dft", "energy_above_hull_meV_per_atom": 30, "magnetic_order": "none"}, "notes_on_the_results": {"notes": ["The conductivity would be 16% higher without four-phonon scattering, and 1% lower in the relaxation-time approximation.", "Our own correction for the longest sound waves, which phono3py's mesh samples poorly, gives 13% of the conductivity.", "By the fitted force constants, the lowest optical mode at Γ is 96 cm⁻¹, moving the atoms mostly perpendicular to c, with 76% of its kinetic energy on Sn (42% on Sn2 and 34% on Sn1) and 19% on P; and the lowest mode of the waves that double the cell, at q = (1/2, 1/2, 0), is 65 cm⁻¹, with 78% of its kinetic energy on Sn (50% on Sn1 and 29% on Sn2) and 21% on P.", "A separate calculation of its harmonic spectrum, by frozen waves, found no imaginary mode at its own wavevectors."]}, "run_times": {"this_property": ["Drawing of randomly displaced supercells: 1 s on 4 vCPUs (AMD EPYC).", "r²SCAN single point, 66 runs: from 7 s (40 atoms, 9 k-points) to 14 s (40 atoms, 16 k-points) on 16 vCPUs (AMD EPYC), summing to 11 min.", "r²SCAN single point, 116 runs: from 12 s (40 atoms, 6 k-points) to 31 s (32 atoms, 12 k-points) on 4 vCPUs (AMD EPYC), summing to 38 min.", "r²SCAN DFPT permittivity and Born charges with their ground state (8 atoms, 75 k-points, further k-points of its own for the field's response): 16 s on 16 vCPUs (AMD EPYC).", "phono3py and FourPhonon, phonon Boltzmann transport with three-phonon scattering and randomly sampled four-phonon processes, after a fit of force constants to given forces (8 atoms, 1,210 three-phonon q-points): 2.9 min on 16 vCPUs (AMD EPYC).", "Together these used 6.4 vCPU-hours."]}}